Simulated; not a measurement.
{"formula": "Ac4N2Se2S", "space_group": "C2/m", "property": "effective masses", "method": {"name": "r²SCAN+rVV10 without spin–orbit coupling or phonons, as the bare bands' conductivity masses, averaged over each edge's carriers at 300 K", "program": "The DFT code and BoltzTraP2 26.3.1", "known_error": "In our tests against HSE06 with spin–orbit coupling, r²SCAN's mean masses were 8% off for the electrons of 12 semiconductors and 13% off for the holes of nine, which were mostly too light."}, "notes": ["A carrier's mass is the harmonic mean over directions.", "The distance to the next band is the least at one k-point, among the states within 0.1 eV of the edge.", "Spin–orbit coupling on its heavy atoms can change the masses markedly.", "Coordinates of k are in the reciprocal axes of the conventional cell.", "The remaining notes are on the crystal's structure and ground state.", "The gap in r²SCAN+rVV10 is typically 20 to 30% too narrow, by our tests."], "structure": {"cell": {"a": 16.003, "b": 4.195, "c": 7.639, "beta": 109.54}, "sites": [["Ac", "4i", 0.2135, 0, 0.1744], ["Ac", "4i", 0.4657, 0, 0.2453], ["N", "4i", 0.3282, 0, 0.0167], ["Se", "4i", 0.1259, 0, 0.5371], ["S", "2a", 0, 0, 0]], "relaxed_in": "r²SCAN+rVV10", "starting_structure": "a calculated one from the Alexandria database"}, "values": {"electron_mass_mₑ": 0.88, "electron_masses_by_direction_mₑ": {"along b": 0.42, "at 7° from c": 1.0, "at 7° from the normal to the bc plane": 12}, "electron_density_of_states_mass_mₑ": 1.6, "effective_density_of_conduction_states_at_300_K_per_cm3": 5e+19, "conduction_bottom_at": "zone-boundary point k = (1, 0, 0)", "distance_to_the_next_conduction_band_eV": 1.21, "hole_mass_mₑ": 0.86, "hole_masses_by_direction_mₑ": {"normal to the bc plane": 0.41, "along c": 1.6, "along b": 2.2}, "hole_density_of_states_mass_mₑ": 1.1, "effective_density_of_valence_states_at_300_K_per_cm3": 2.7e+19, "valence_top_at": "Γ", "distance_to_the_next_valence_band_eV": 0.55}, "ground_state": {"method": "r²SCAN+rVV10", "program": "dft", "energy_above_hull_meV_per_atom": 17, "magnetic_order": "none"}, "run_times": {"this_property": ["r²SCAN+rVV10 single point with band energies, 5 runs (9 atoms, 36 k-points): from 14 s (bands at 297 k-points) to 47 s (bands at 320 k-points) on 16 vCPUs, summing to 2.2 min.", "BoltzTraP2, band interpolation and Boltzmann transport (9 atoms, 3 bands, 588 irreducible k-points): 8 s on 4 vCPUs (AMD EPYC).", "Together these used 36 vCPU-minutes."]}}